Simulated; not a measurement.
{"formula": "V3SCl7", "space_group": "Cm", "property": "effective masses", "method": {"name": "r²SCAN+U+rVV10 without spin–orbit coupling or phonons, as the bare bands' conductivity masses, averaged over each edge's carriers at 300 K", "program": "Our DFT code and BoltzTraP2 26.3.1"}, "notes": ["The layers lie in the ab plane.", "A carrier's mass is the harmonic mean over directions.", "The distance to the next band is the least at one k-point, among the states within 0.1 eV of the edge.", "The masses are averaged over magnetic domains.", "The moments are held in their order, which a real crystal may have lost at 300 K. Another order, even of nearly the same energy, can halve or double a heavy mass.", "Values are capped at 50 mₑ. A heavier mass is only rough, and the interpolation's noise can make it far too light.", "These masses can depend strongly on the U, and with the same U two codes differed by a quarter in one of our tests. Real carriers in such a crystal may hop as small polarons, which are left out.", "The remaining notes are on the crystal's structure and ground state.", "In our tests on five chlorides and bromides, the gap in r²SCAN with a U was up to 1.5 eV too narrow.", "r²SCAN+U+rVV10 can choose the wrong magnetic order, or give one to a crystal that really has none.", "With a U, an order of the d orbitals can distort a crystal far more than it really does."], "caution": "Some of these results are doubtful; see the notes after them.", "values": {"electron_mass_mₑ": 21, "electron_masses_by_direction_mₑ": {"at 17° from [101]": 9.2, "along b": 38, "at 23° from [10−1]": "over 50"}, "electron_mass_within_layers_mₑ": 22, "electron_density_of_states_mass_mₑ": 14, "effective_density_of_conduction_states_at_300_K_per_cm3": 1.2e+21, "distance_to_the_next_conduction_band_of_its_spin_eV": 0.0, "hole_mass_mₑ": 8.2, "hole_masses_by_direction_mₑ": {"at 4° from a": 4.1, "along b": 9.6, "at 4° from the normal to the ab plane": "over 50"}, "hole_mass_within_layers_mₑ": 5.8, "hole_density_of_states_mass_mₑ": 8.1, "effective_density_of_valence_states_at_300_K_per_cm3": 5.8e+20, "distance_to_the_next_valence_band_of_its_spin_eV": 0.04}, "structure": {"cell": {"a": 12.144, "b": 6.902, "c": 5.75, "beta": 90.56}, "sites": [["V", "2a", 0, 0, 0], ["V", "4b", 0.2432, 0.2386, 0.9935], ["S", "2a", 0.1629, 0, 0.7597], ["Cl", "2a", 0.3237, 0, 0.2411], ["Cl", "2a", 0.6653, 0, 0.7736], ["Cl", "2a", 0.8286, 0, 0.2412], ["Cl", "4b", 0.0815, 0.242, 0.2354], ["Cl", "4b", 0.4111, 0.2568, 0.775]], "relaxed_in": "r²SCAN+U+rVV10 (U = 1 eV on V)", "starting_structure": "a calculated one from the Alexandria database"}, "ground_state": {"method": "r²SCAN+U+rVV10", "program": "our DFT code", "energy_above_hull_meV_per_atom": 29, "magnetic_order": "antiferromagnetic"}, "repeats": [{"of": "a calculation of effective masses", "report": ["Carrier masses, on the structure that our DFT code relaxed, by BoltzTraP2 on VASP's bands in r²SCAN+U+rVV10 without spin–orbit coupling, whose gap is 1.17 eV. They are averaged over the carriers in all of a band edge's valleys at 300 K, with one relaxation time, and over magnetic domains.", "Electrons: 7.91 mₑ at 15° from [101], 32.3 along b and 120 at 24° from [10−1], with a harmonic mean of 18.1. Within the layers the mass runs from 13.0 mₑ along a to 32.3 along b, with a harmonic mean of 18.6. Their density-of-states mass, with all bands and valleys, is 11.6 mₑ. At the edge's own wavevector, the next band of its spin lies 0.11 eV higher. Among the states within 0.1 eV of the edge, that vertical distance falls to about 0.01 eV.", "Holes: 4.36 mₑ at 3° from a, 10.6 along b and 64 at 3° from the normal to the ab plane, with a harmonic mean of 8.85. Within the layers the mass runs from 4.37 mₑ along a to 10.6 along b, with a harmonic mean of 6.20. Their density-of-states mass, with all bands and valleys, is 8.80 mₑ. At the edge's own wavevector, the next band of its spin lies 0.14 eV lower. Among the states within 0.1 eV of the edge, that vertical distance falls to about 0.02 eV.", "A mass over 50 mₑ is only rough, and the interpolation's noise can make it far too light.", "The magnetic cell is twice as large as the crystal's primitive cell. That folds the bands, so the next band can be the same one, brought from another wavevector.", "Each run chooses its own uniform k-mesh, which here has 120 points, so part of any difference from another run may be the mesh's.", "These masses can depend strongly on the U, and with the same U two codes differed by a quarter in one of our tests. Real carriers in such a crystal may hop as small polarons, which are left out.", "VASP can't search for the lowest filling of the d orbitals, so it was started from the one that our DFT code found, and kept that."], "run_times": {"this_calculation": ["Our DFT code, r²SCAN+U+rVV10 single point, 5 runs (22 atoms, spin-polarised): from 11 s (24 k-points) to 40 s (96 k-points) on 16 vCPUs, summing to 94 s.", "Our DFT code, r²SCAN+U+rVV10 search for the lowest filling of the orbitals, 2 runs (22 atoms, 12 k-points, spin-polarised, light settings): 19 s to 2.0 min each on 16 vCPUs (Intel Xeon).", "BoltzTraP2, band interpolation and Boltzmann transport (22 atoms, 18 bands, 326 irreducible k-points): 5 s on 4 vCPUs (AMD EPYC)."]}}], "notes_on_the_results": {"notes": ["Electrons: 9.17 mₑ at 17° from [101], 38.2 along b and 160 at 23° from [10−1], with a harmonic mean of 21.2. Within the layers the mass runs from 15.9 mₑ along a to 38.2 along b, with a harmonic mean of 22.5. Their density-of-states mass, with all bands and valleys, is 13.5 mₑ. At the edge's own wavevector, the next band of its spin lies 0.09 eV higher. Among the states within 0.1 eV of the edge, that vertical distance falls to zero.", "Holes: 4.11 mₑ at 4° from a, 9.63 along b and 55 at 4° from the normal to the ab plane, with a harmonic mean of 8.21. Within the layers the mass runs from 4.13 mₑ along a to 9.63 along b, with a harmonic mean of 5.78. Their density-of-states mass, with all bands and valleys, is 8.14 mₑ. At the edge's own wavevector, the next band of its spin lies 0.18 eV lower. Among the states within 0.1 eV of the edge, that vertical distance falls to about 0.04 eV.", "The gap of these bands, 1.23 eV, is well under HSE06's, 2.50, but HSE06 can overstate the gaps of such compounds, so either may be the nearer.", "The magnetic cell is twice as large as the crystal's primitive cell. That folds the bands, so the next band can be the same one, brought from another wavevector.", "The remaining notes are on the crystal's structure and ground state.", "The crystal's relaxation began in space group P3m1 with 11 atoms in the primitive cell, and didn't keep that symmetry."], "on_the_method": {"known_error": "We have no test on magnets or on bands as narrow as its electrons' and holes', whose masses depend strongly on the functional and the U, and whose real carriers often hop as small polarons."}}, "run_times": {"this_property": ["Our DFT code, r²SCAN+U+rVV10 single point with band energies, 5 runs (22 atoms, 96 k-points, spin-polarised): from 26 s (bands at 1 k-point) to 8.1 min (bands at 320 k-points) on 16 vCPUs, summing to 13 min.", "BoltzTraP2, band interpolation and Boltzmann transport (22 atoms, 16 bands, 332 irreducible k-points): 6 s on 4 vCPUs (AMD EPYC).", "Together these used 3.3 vCPU-hours."]}}